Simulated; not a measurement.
{"formula": "Ca2Co(CN)2", "space_group": "Ibam", "property": "plasma frequency and Fermi velocity", "method": {"name": "r²SCAN", "program": "The DFT code and BoltzTraP2 26.3.1", "known_error": "In our tests on 28 metals, its plasma frequencies missed the measured ones by 13% in the median and were mostly too high, most of all in the magnets Fe and FeSn, at 1.7 and 2.6 times the measured."}, "notes": ["BoltzTraP2 interpolated the bands from 497 irreducible k-points. The sums over the Fermi surface are at 300 K, without spin–orbit coupling. The plasma frequency is Drude's, unscreened. All electrons are taken to have one mean free path λ, which isn't calculated. Correlations that make electrons heavier are left out.", "These are the figures of the magnetic order that is given, and can change much with that order.", "The remaining notes are on the crystal's structure and ground state.", "Without a U, r²SCAN can turn an insulating salt or complex with moments into a metal.", "r²SCAN puts the magnetic metals Cr, Fe and Co too low in energy beside many of their compounds, so this crystal's energy above the hull may be too high."], "caution": "The crystal's structure or ground state is in some doubt; see the notes after the results.", "values": {"plasma_frequency_eV": 1.85, "rms_fermi_velocity_1e5_m_per_s": 2.67, "resistivity_times_mean_free_path_1e-16_ohm_m2": 41.3, "lowest_plasma_frequency_eV": 0.86, "highest_plasma_frequency_eV": 2.23, "resistivity_times_mean_free_path_along_best_axis_1e-16_ohm_m2": 29.3, "resistivity_times_mean_free_path_along_worst_axis_1e-16_ohm_m2": 178, "spin_polarisation_of_current_percent": 28}, "structure": {"cell": {"a": 7.292, "b": 9.79, "c": 4.904}, "sites": [["Ca", "8j", 0.1594, 0.3512, 0], ["Co", "4a", 0, 0, 0.25], ["C", "8j", 0.1701, 0.0761, 0], ["N", "8j", 0.1655, 0.6245, 0]], "relaxed_in": "r²SCAN", "starting_structure": "a calculated one, made by putting other elements into a structure from the Materials Project or the Crystallography Open Database and relaxing it with the learned potential PET-OMat"}, "ground_state": {"method": "r²SCAN", "program": "dft", "energy_above_hull_meV_per_atom": 9, "magnetic_order": "ferromagnetic", "kind_of_order_is_decided_in_this_method": false}, "notes_on_the_results": {"notes": ["The plasma frequency is 2.23 eV along a, 2.14 along c and 0.86 along b, with a root mean square of 1.85.", "The resistivity times λ is 29.3 × 10⁻¹⁶ Ω m² along a, 30.4 along c and 178 along b, with a harmonic mean of 41.3.", "The mean plasma frequency is 1.48 eV for the majority spin and 1.11 eV for the minority spin, which add in squares. In these sums the two spins have 0.11 and 0.12 states per eV and atom, with root-mean-square velocities of 3.07 and 2.24 × 10⁵ m/s. With one relaxation time, the current's spin polarisation is 28%, in favour of the majority spin.", "The remaining notes are on the crystal's structure and ground state.", "The magnetic order is undecided, since the lowest states are too close to rank with confidence. DFT often gives a metal weak moments that the real one lacks, so this one's may not be real."]}, "run_times": {"this_property": ["r²SCAN single point with band energies, 5 runs (14 atoms, 576 k-points, spin-polarised): from 45 s (bands at 102 k-points) to 92 s (bands at 320 k-points) on 16 vCPUs (AMD EPYC), summing to 6.2 min.", "BoltzTraP2, band interpolation and Boltzmann transport, 3 runs (14 atoms): from 5 s (6 bands, 102 irreducible k-points) to 7 s (7 bands, 497 irreducible k-points) on 4 vCPUs (AMD EPYC), summing to 17 s.", "Together these used 1.7 vCPU-hours."]}}